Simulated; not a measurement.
{"series": "Interstitial Be at the dislocations of BP", "what_changes": "the dislocation", "about": "These values are gathered from the members' own records, and the series may have further members that aren't given here. A pair of members is compared in the methods that have both. The methods disagree on it if two put it in opposite orders, each by more than any stated margin, and it's otherwise too close to tell if one is within that margin. Signs are counted likewise. A percentage is null where the mean size is within the margin. Agreement between methods doesn't show that they're right.", "quantities": [{"quantity": "the binding energy at the best place found, with the Fermi level at mid-gap unless a note says otherwise, in eV (positive for attraction)", "methods_and_checks": ["Plane-wave PAW DFT, on periodic arrays of dislocations 1 to 4 nm apart. r²SCAN relaxed the structures, and the other methods are single points. This kind of calculation missed its small check against measurements. In Si, r²SCAN binds neutral O 44% and neutral B 90% more strongly than measured, and neutral Au 53% more weakly, though measurements average over sites. A weaker check of sites, mostly against images of nitride alloys, passed with 9 of 10: in eight cases in GaN, AlN and diamond (four from one experiment) r²SCAN puts the solute on the observed side of the core, as its size alone would, and in GaN it picks the dislocation that gathers more Al, but not the one that gathers more Mg. Binding energies in other hosts, and the charge levels, are unchecked."], "members": [{"member": "30° Shockley partial (B core)", "note": "Its charge is 0 at the core and +2 in the perfect crystal. Its record lists doubts.", "r²SCAN": 1.3, "HSE06": 1.14, "dielectric-dependent r²SCAN hybrid": 1.31}, {"member": "30° Shockley partial (P core)", "note": "Its charge is 0 at the core and +2 in the perfect crystal.", "r²SCAN": 1.65, "HSE06": 1.59, "dielectric-dependent r²SCAN hybrid": 1.67}], "agreement": {"margin": 0.03, "all methods": {"on_each_member's_sign": {"agree": 2, "disagree": 0}, "on_each_pair's_order": {"agree": 1, "disagree": 0}}, "HSE06 against r²SCAN": {"on_each_member's_sign": {"agree": 2, "disagree": 0}, "on_each_pair's_order": {"agree": 1, "disagree": 0}, "mean_difference": -0.11, "mean_absolute_difference_as_percent_of_the_mean_size": 7.5, "mean_absolute_difference_in_changes_between_members_as_percent_of_their_mean_size": 28.6}, "dielectric-dependent r²SCAN hybrid against r²SCAN": {"on_each_member's_sign": {"agree": 2, "disagree": 0}, "on_each_pair's_order": {"agree": 1, "disagree": 0}, "mean_difference": 0.015, "mean_absolute_difference_as_percent_of_the_mean_size": 1.0, "mean_absolute_difference_in_changes_between_members_as_percent_of_their_mean_size": 2.9}}}]}